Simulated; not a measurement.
{"material": "amorphous As₂₉Se₅₃Te₁₈", "family": "selector and phase-change alloys", "design": {"base": "Se", "second": "As", "second_percent": 29, "third": "Te", "third_percent": 18, "fourth": null, "fourth_percent": 0}, "nominal_atomic_percent": {"As": 29.0, "Se": 53.0, "Te": 18.0}, "method": "A learned potential (a NEP) cooled 6 melts of about 100 atoms (starting temperature 1200 K) at 0.7 K/ps, under 0.3 GPa, and another, PET-MAD, annealed them. r²SCAN+rVV10 then relaxed each glass's atoms and volume at 0 K. The melts were cooled under a load, which was chosen to bring six trial glasses near their measured densities. So fast a quench leaves more disorder than a real glass has, and the composition may really crystallise or unmix. VASP then calculated the cells in r²SCAN+rVV10 at one k-point, without spin. A cell counts as relaxed if no force is over 0.15 eV/Å. A learned potential proposes how the ions follow a strain or a field, and directions in which it slides are pinned. That can leave one cell's modulus a fifth too high. The moduli are Voigt's averages, an upper bound. Neighbours are counted within 0.4 Å of the sum of their covalent radii but not across four-membered rings, and their means are over the atoms. The mean bond length averages each kind of bond's median. The formation energy is from the elements' crystals and molecules, whose runs had their own cutoff and k-meshes, with no correction. The electrons' responses are plain r²SCAN's. The spectrum is of independent electrons on a finer mesh, with the empty bands raised by HSE06's shift. Tauc's line is fitted where α is 100,000 to 400,000 per cm. The index is at 1550 nm, from that spectrum alone. The index leaves out the defects' absorption, below the Tauc gap or under 0.25 eV in r²SCAN. A nearly gapless cell's index can be a fifth from the others'.", "check_against_measurements": {"summary": "Against measurements on chalcogenide films and glasses, this method's mean error, and its root-mean-square error in a change, were: density 3% low and 4% (32 cases, and 1 with no value); Young's modulus 14% low and 20% (32 cases); index 7% high and 11% (18 cases); dielectric constant κ 4% high and 24% (8 cases, and 2 with no value); Tauc gap 22% low and 29% (27 cases). Over amorphous materials of all sorts, they were 1% high and 2% for 50 bond lengths, and 1% high and 13% for 53 coordination numbers. Between like materials the Tauc gap did no better than predicting no change. There were too few cases to judge dielectric constant κ. No formation energy or thermal conductivity was compared.", "properties": {"density": {"bar": "met", "least_change_taken_as_resolved": "10%"}, "Young's modulus": {"bar": "missed, with an error in a change of 20%, against a bar of 13% and 44% for predicting no change", "least_change_taken_as_resolved": "22%"}, "refractive index": {"bar": "missed, with an error in a change of 11%, against a bar of 3.5% and 22% for predicting no change", "least_change_taken_as_resolved": "13%"}, "mean bond length": {"bar": "missed, with an error in a change of 2.7% among films, against a bar of 2% and 22% for predicting no change", "least_change_taken_as_resolved": "4%"}, "mean coordination number": {"bar": "missed, with an error in a change of 13% (15% among films), against a bar of 10% and 69% for predicting no change", "least_change_taken_as_resolved": "17%"}}, "failed": {"Tauc gap, between like materials": "an error in a change of 29%, against a bar of 9% and 24% for predicting no change"}}, "remarks": ["Tauc's line is fitted to the cells' mean r²SCAN spectrum of independent electrons, raised by that much, where α is 100,000 to 400,000 cm⁻¹."], "density_g_per_cm3": {"mean": 4.707, "standard_error": 0.024, "cells": 6}, "youngs_modulus_gpa": {"mean": 15.79, "standard_error": 0.665, "cells": 5}, "refractive_index": {"mean": 3.231, "standard_error": 0.04, "cells": 4}, "static_dielectric_constant": {"mean": 15.165, "standard_error": 0.128, "cells": 2}, "tauc_gap_ev": {"mean": 1.135, "standard_error": 0.076, "cells": 4}, "mean_coordination": {"mean": 2.323, "standard_error": 0.009, "cells": 6}, "mean_bond_length_angstrom": {"mean": 2.486, "standard_error": 0.003, "cells": 6}, "formation_energy_ev_per_atom": {"mean": 0.009, "standard_error": 0.004, "cells": 6}, "reuss_lower_bound_on_youngs_modulus_gpa": 13.794, "neighbours": {"As": {"As": {"number": 0.08, "median_distance_angstrom": 2.55}, "Se": {"number": 2.69, "median_distance_angstrom": 2.425}, "Te": {"number": 0.236, "median_distance_angstrom": 2.674}}, "Se": {"As": {"number": 1.472, "median_distance_angstrom": 2.425}, "Se": {"number": 0.132, "median_distance_angstrom": 2.36}, "Te": {"number": 0.387, "median_distance_angstrom": 2.577}}, "Te": {"As": {"number": 0.38, "median_distance_angstrom": 2.674}, "Se": {"number": 1.139, "median_distance_angstrom": 2.577}, "Te": {"number": 0.685, "median_distance_angstrom": 2.808}}}, "spectrum": {"note": "Near and below the gap it includes the defect states that so fast a quench leaves.", "photon_energy_ev": [0.1, 0.6, 1.1, 1.6, 2.1, 2.6, 3.1, 3.6, 4.1], "epsilon_2": [0.0, 2.332, 1.556, 2.822, 6.268, 9.334, 10.918, 11.058, 10.328]}, "notes_on_the_results": {"remarks": ["Cell 1 gave no elastic constants. They came out unstable, which this method's noise can cause.", "Cell 2 gave no response to a field. Its ε∞ was very uneven or far too large, as a level in the gap can make it, and is left out.", "Cell 4 gave no response to a field. Its gap in r²SCAN is under 0.25 eV, which is too narrow for a finite field.", "HSE06's highest filled and lowest empty levels at Γ, which may be a defect's, lie 1.20, 0.69, 1.45, 0.44 eV apart in the cells. It puts the six levels on each side of the gap 0.43 eV further apart, on average, than r²SCAN does.", "The cells' own indices are 3.207, 3.279, 3.127, 3.308, and those cells' mean density is 4.713 g/cm³."]}, "run_times": ["melt and quench on a learned NEP in LAMMPS, and an anneal on PET-MAD-S 1.6, 6 runs (98 to 102 atoms): 1,160 to 1,235 s each on 4 vCPUs (AMD EPYC).", "r²SCAN+rVV10 relaxation in VASP, 6 runs (98 to 102 atoms): 1,445 to 2,760 s each on 16 vCPUs (AMD EPYC, Intel Xeon).", "r²SCAN response to a field in VASP, 3 runs (98 to 102 atoms): 1,243 to 1,997 s each on 16 vCPUs (Intel Xeon).", "r²SCAN+rVV10 force constants in VASP, 3 runs (98 to 102 atoms): 522 to 810 s each on 16 vCPUs (AMD EPYC, Intel Xeon).", "r²SCAN+rVV10 elastic constants in VASP, with no result: 854 s on 16 vCPUs (Intel Xeon).", "HSE06 levels in VASP, 4 runs (98 to 102 atoms): 160 to 257 s each on 16 vCPUs (AMD EPYC, Intel Xeon).", "r²SCAN optical spectrum in VASP, 4 runs (98 to 102 atoms): 516 to 739 s each on 16 vCPUs (AMD EPYC, Intel Xeon).", "r²SCAN+rVV10 elastic constants in VASP, 5 runs (98 to 102 atoms): 639 to 1,255 s each on 16 vCPUs (AMD EPYC, Intel Xeon).", "r²SCAN response to a field in VASP, with no result: 102 s on 16 vCPUs (Intel Xeon)."]}